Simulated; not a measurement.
{"material": "amorphous Mg₀.₈Al₀.₂O₁.₁ on Ge", "family": "amorphous insulators on silicon, germanium and other cubic channels", "design": {"channel": "Ge", "host": "Mg", "guest": "Al", "share": 0.2, "nitrogen": 0}, "what": "one periodic stack of amorphous Mg₀.₈Al₀.₂O₁.₁ and Ge(001), with two interfaces", "formula": "Al16Mg64Ge88O104", "method": "A stack is periodic, with two abrupt interfaces on Ge(001), and has no native oxide, interlayer, hydrogen or fixed charge. The insulator has just enough extra anions to take the electrons of the faces' cut bonds. The insulator was melted and quenched between the faces by the learned potential PET-MAD, with every mass set to 25 u, under restraints that keep the channel whole, its back bonds free of anions, the anions apart and the film unpolarised. Then r²SCAN relaxed it for up to about eight steps at one k-point, with the channel's inner planes held, and lined up the two sides by the potentials at their atoms. The insulator's edges are medians over 6 cells of the glass alone, which PET-MAD quenched and r²SCAN relaxed. They are from PBE0 with 1/ε∞ of exact exchange, in one snapshot of PET-MAD's zero-point and 300 K vibrations. The channel's edges are HSE06's at r²SCAN's lattice, with the valence edge raised as spin–orbit coupling raises r²SCAN's. The code is our DFT code, but for the channel's lattice and spin–orbit shift and the glass's ε∞, which are VASP's.", "check_against_measurements": {"summary": "This method failed its check, against internal photoemission from one group on 12 channels and photoemission from seven groups on silicon. Between channels, a change in the insulator's conduction edge over the channel's valence edge was 0.68 eV off (root mean square), where 0.5 was allowed and predicting no change gives 0.70. A change of insulator was 0.69 eV off for electrons, against 0.64, and 0.87 for holes, against 0.92. Without silica, both were about twice as far off as predicting no change. Against internal photoemission, the conduction edges of insulators other than silica lay 0.5 eV too low on silicon, on average, and 0.5 eV too high on germanium. Barriers for holes were 0.7 eV too high on average, and Al₂O₃'s and HfO₂'s on silicon 0.9 to 2.3 eV too high. Nine of the alloy channels weren't compared, SiGe among them. The channel's gap, which the barrier for electrons subtracts, is unchecked, as are the density, the permittivity and the bonds.", "properties": {}}, "caveats": ["The potential feels no long-range field, and it sets where the ions near the interface end up, and so the interface's dipole. Melting eight pairs again in r²SCAN moved their mean barriers by up to 0.7 eV, and the standard errors leave that out.", "A stack has a gap if r²SCAN gives it over 0.3 eV at its one k-point. The others are averaged in, and the mean is unsound if they are the majority.", "By our own rule, a cell is partly crystallised if its cations' strongest Bragg peak is over half a perfect crystal's. Glassy ones have 0.15 to 0.4 of it, and some lie between.", "The hybrid's gaps of these glasses can miss those of real films by about 2 eV either way. Silica's is 9.9 eV against a measured 8.9 (Afanas'ev and Stesmans, 2000)."], "this_stack": {"electron_barrier_ev": 2.421, "hole_barrier_ev": 3.03, "r2scan_gap_at_one_k_point_ev": 0.938}, "mean_of_all_stacks": {"electron_barrier_ev": 2.696, "hole_barrier_ev": 2.753, "percent_with_a_gap": 80.0}, "partly_crystallised": false, "strongest_bragg_peak_of_the_cations": 0.179, "mean_atom_of_the_channel_faces": {"bonds_to_insulator_anions": 2.0, "bonds_to_insulator_cations": 0.125, "bonds_along_the_face": 0.0, "share_with_under_four_bonds": 0.0}, "largest_force_left_ev_angstrom": 0.068, "quench_ps": 14.1, "structure_from_learned_potential": {"lattice_angstrom": [[11.361, 0.0, 0.0], [0.0, 11.361, 0.0], [0.0, 0.0, 33.876]], "sites_fractional": [["Ge", 0.0001, 0.9778, 0.4193], ["Ge", 0.2572, 0.2557, 0.4125], ["Ge", 0.9835, 0.4878, 0.4273], ["Ge", 0.2721, 0.7667, 0.4123], ["Ge", 0.487, 0.9678, 0.4184], ["Ge", 0.7762, 0.2732, 0.4177], ["Ge", 0.4874, 0.4658, 0.4234], ["Ge", 0.7751, 0.7722, 0.4251], ["Ge", 0.12, 0.3853, 0.3787], ["Ge", 0.3822, 0.1177, 0.3764], ["Ge", 0.1286, 0.8725, 0.3726], ["Ge", 0.3863, 0.6149, 0.3795], ["Ge", 0.6304, 0.3761, 0.377], ["Ge", 0.8843, 0.1243, 0.3798], ["Ge", 0.6347, 0.868, 0.3782], ["Ge", 0.876, 0.6237, 0.3824], ["Ge", 0.0033, 0.2518, 0.3365], ["Ge", 0.2519, 0.0021, 0.334], ["Ge", 0.9961, 0.7451, 0.3362], ["Ge", 0.2505, 0.5027, 0.3364], ["Ge", 0.5031, 0.2503, 0.3357], ["Ge", 0.7522, 0.0035, 0.337], ["Ge", 0.5046, 0.7465, 0.3365], ["Ge", 0.752, 0.506, 0.3368], ["Ge", 0.125, 0.125, 0.2934], ["Ge", 0.375, 0.375, 0.2934], ["Ge", 0.125, 0.625, 0.2934], ["Ge", 0.375, 0.875, 0.2934], ["Ge", 0.625, 0.125, 0.2934], ["Ge", 0.875, 0.375, 0.2934], ["Ge", 0.625, 0.625, 0.2934], ["Ge", 0.875, 0.875, 0.2934], ["Ge", 0.0, 0.0, 0.2515], ["Ge", 0.25, 0.25, 0.2515], ["Ge", 0.0, 0.5, 0.2515], ["Ge", 0.25, 0.75, 0.2515], ["Ge", 0.5, 0.0, 0.2515], ["Ge", 0.75, 0.25, 0.2515], ["Ge", 0.5, 0.5, 0.2515], ["Ge", 0.75, 0.75, 0.2515], ["Ge", 0.125, 0.375, 0.2096], ["Ge", 0.375, 0.125, 0.2096], ["Ge", 0.125, 0.875, 0.2096], ["Ge", 0.375, 0.625, 0.2096], ["Ge", 0.625, 0.375, 0.2096], ["Ge", 0.875, 0.125, 0.2096], ["Ge", 0.625, 0.875, 0.2096], ["Ge", 0.875, 0.625, 0.2096], ["Ge", 0.0, 0.25, 0.1677], ["Ge", 0.25, 0.0, 0.1677], ["Ge", 0.0, 0.75, 0.1677], ["Ge", 0.25, 0.5, 0.1677], ["Ge", 0.5, 0.25, 0.1677], ["Ge", 0.75, 0.0, 0.1677], ["Ge", 0.5, 0.75, 0.1677], ["Ge", 0.75, 0.5, 0.1677], ["Ge", 0.125, 0.125, 0.1258], ["Ge", 0.375, 0.375, 0.1258], ["Ge", 0.125, 0.625, 0.1258], ["Ge", 0.375, 0.875, 0.1258], ["Ge", 0.625, 0.125, 0.1258], ["Ge", 0.875, 0.375, 0.1258], ["Ge", 0.625, 0.625, 0.1258], ["Ge", 0.875, 0.875, 0.1258], ["Ge", 0.0038, 0.0025, 0.0803], ["Ge", 0.2492, 0.2506, 0.0796], ["Ge", 0.9961, 0.5048, 0.0868], ["Ge", 0.2598, 0.7476, 0.083], ["Ge", 0.4853, 0.0094, 0.0811], ["Ge", 0.7527, 0.251, 0.0832], ["Ge", 0.5, 0.4972, 0.0831], ["Ge", 0.7468, 0.7569, 0.0846], ["Ge", 0.1131, 0.3853, 0.0437], ["Ge", 0.3719, 0.1351, 0.03], ["Ge", 0.149, 0.8827, 0.041], ["Ge", 0.3849, 0.6232, 0.0392], ["Ge", 0.6257, 0.3742, 0.0411], ["Ge", 0.8805, 0.1393, 0.0379], ["Ge", 0.616, 0.8798, 0.044], ["Ge", 0.8843, 0.6381, 0.046], ["Ge", 0.9621, 0.3116, 0.9964], ["Ge", 0.2338, 0.0084, 0.9863], ["Ge", 0.0384, 0.7361, 0.0052], ["Ge", 0.2288, 0.5168, 0.003], ["Ge", 0.5397, 0.2385, 0.9899], ["Ge", 0.7316, 0.0175, 0.0056], ["Ge", 0.5401, 0.7255, 0.9976], ["Ge", 0.7543, 0.5161, 0.0071], ["O", 0.5274, 0.4874, 0.4727], ["Mg", 0.8529, 0.7259, 0.8689], ["O", 0.5209, 0.7553, 0.8654], ["Al", 0.2661, 0.7044, 0.7937], ["O", 0.901, 0.8653, 0.4388], ["O", 0.0231, 0.3084, 0.9487], ["Mg", 0.0056, 0.0703, 0.8501], ["O", 0.7616, 0.358, 0.7837], ["Mg", 0.5311, 0.2801, 0.5515], ["Mg", 0.0444, 0.1548, 0.9223], ["Mg", 0.4704, 0.2994, 0.7105], ["O", 0.4067, 0.3902, 0.6655], ["Mg", 0.2674, 0.8758, 0.5565], ["O", 0.3564, 0.891, 0.4337], ["O", 0.3427, 0.7097, 0.5428], ["O", 0.7815, 0.7604, 0.6781], ["Mg", 0.9172, 0.7658, 0.7296], ["O", 0.985, 0.788, 0.9597], ["Mg", 0.4761, 0.8108, 0.7205], ["O", 0.4539, 0.4249, 0.5652], ["O", 0.1543, 0.9961, 0.7324], ["Al", 0.7049, 0.6489, 0.7058], ["Al", 0.7794, 0.227, 0.7008], ["O", 0.3873, 0.3402, 0.433], ["O", 0.4092, 0.1828, 0.5832], ["Mg", 0.9815, 0.2542, 0.6475], ["Mg", 0.427, 0.5596, 0.5213], ["Mg", 0.0412, 0.7628, 0.5712], ["Mg", 0.6598, 0.4678, 0.5107], ["O", 0.8627, 0.6059, 0.9176], ["Mg", 0.4887, 0.5562, 0.6649], ["Mg", 0.8135, 0.7462, 0.9517], ["Mg", 0.7266, 0.1391, 0.6305], ["O", 0.0968, 0.2506, 0.8781], ["Mg", 0.8954, 0.2456, 0.7884], ["O", 0.4925, 0.7512, 0.9496], ["Al", 0.2819, 0.0424, 0.8963], ["O", 0.0653, 0.0053, 0.4665], ["Mg", 0.4934, 0.5907, 0.8464], ["O", 0.8493, 0.4192, 0.9783], ["Mg", 0.036, 0.4805, 0.6165], ["O", 0.5855, 0.9416, 0.7095], ["Al", 0.1388, 0.0438, 0.7834], ["O", 0.0566, 0.0523, 0.5667], ["Mg", 0.199, 0.6578, 0.5067], ["Mg", 0.0979, 0.8103, 0.8375], ["O", 0.9707, 0.313, 0.5918], ["O", 0.8033, 0.0826, 0.6807], ["Al", 0.3695, 0.9269, 0.8173], ["O", 0.8018, 0.3027, 0.6541], ["Mg", 0.4164, 0.8341, 0.9059], ["O", 0.5858, 0.6113, 0.5397], ["O", 0.6545, 0.8445, 0.5522], ["Mg", 0.3624, 0.311, 0.8558], ["O", 0.4095, 0.1306, 0.7143], ["Mg", 0.1005, 0.1515, 0.5045], ["O", 0.2976, 0.0418, 0.6434], ["O", 0.4161, 0.9172, 0.5917], ["O", 0.1237, 0.6254, 0.8161], ["O", 0.1774, 0.27, 0.7151], ["O", 0.5538, 0.6625, 0.7058], ["O", 0.8125, 0.5214, 0.527], ["Mg", 0.8235, 0.4854, 0.7504], ["Mg", 0.7277, 0.6708, 0.8024], ["Mg", 0.6244, 0.8961, 0.8477], ["Mg", 0.6169, 0.3643, 0.8953], ["O", 0.0972, 0.0523, 0.9666], ["O", 0.3498, 0.1767, 0.8899], ["O", 0.2822, 0.4323, 0.9644], ["O", 0.7052, 0.758, 0.4708], ["O", 0.7861, 0.3416, 0.8828], ["Mg", 0.5342, 0.1807, 0.4656], ["O", 0.2042, 0.7434, 0.4566], ["O", 0.8519, 0.1106, 0.8204], ["Mg", 0.7913, 0.4432, 0.8351], ["O", 0.2485, 0.5087, 0.7239], ["Al", 0.5449, 0.0816, 0.6943], ["Mg", 0.0726, 0.9716, 0.6183], ["Mg", 0.2128, 0.911, 0.4808], ["O", 0.0081, 0.7881, 0.8835], ["Mg", 0.7498, 0.9252, 0.6989], ["O", 0.6994, 0.213, 0.4579], ["O", 0.3661, 0.8325, 0.7683], ["O", 0.2649, 0.8099, 0.8323], ["Mg", 0.6634, 0.9118, 0.498], ["Mg", 0.5899, 0.3662, 0.7988], ["Mg", 0.7828, 0.1619, 0.5079], ["O", 0.6339, 0.5313, 0.818], ["O", 0.0701, 0.1767, 0.7973], ["O", 0.7884, 0.6643, 0.7498], ["Al", 0.2431, 0.861, 0.7334], ["O", 0.4501, 0.3229, 0.7672], ["O", 0.6772, 0.6392, 0.98], ["O", 0.7845, 0.9191, 0.9705], ["Mg", 0.0333, 0.6518, 0.9198], ["O", 0.1335, 0.0162, 0.887], ["O", 0.3892, 0.9612, 0.8705], ["Mg", 0.0256, 0.9224, 0.9216], ["Mg", 0.5003, 0.7751, 0.5705], ["O", 0.0038, 0.4883, 0.7506], ["O", 0.2845, 0.0512, 0.7985], ["O", 0.0534, 0.0982, 0.6591], ["O", 0.906, 0.0596, 0.9022], ["O", 0.7669, 0.8268, 0.822], ["Mg", 0.7324, 0.6972, 0.53], ["O", 0.9187, 0.2513, 0.7266], ["Mg", 0.8599, 0.9515, 0.796], ["O", 0.0102, 0.7006, 0.6869], ["Mg", 0.3187, 0.4414, 0.7721], ["Al", 0.1056, 0.2945, 0.8297], ["Mg", 0.218, 0.524, 0.852], ["Mg", 0.9713, 0.0486, 0.7065], ["Mg", 0.9133, 0.4365, 0.9144], ["O", 0.8727, 0.3788, 0.44], ["O", 0.5366, 0.2849, 0.8485], ["Mg", 0.7572, 0.97, 0.9165], ["O", 0.82, 0.0966, 0.5864], ["O", 0.755, 0.5013, 0.6995], ["O", 0.8107, 0.9923, 0.5102], ["O", 0.2711, 0.4968, 0.5075], ["Al", 0.9061, 0.7147, 0.6483], ["O", 0.2335, 0.3695, 0.8176], ["O", 0.0811, 0.5069, 0.8944], ["O", 0.2206, 0.4608, 0.6103], ["O", 0.5586, 0.0917, 0.6411], ["Mg", 0.3673, 0.3593, 0.6094], ["O", 0.6926, 0.3027, 0.5353], ["Al", 0.326, 0.1557, 0.5383], ["Mg", 0.5525, 0.5427, 0.5897], ["O", 0.6415, 0.121, 0.978], ["O", 0.5512, 0.0092, 0.4641], ["Mg", 0.1175, 0.6113, 0.7201], ["O", 0.3087, 0.9578, 0.9428], ["O", 0.5079, 0.0095, 0.8095], ["Mg", 0.4227, 0.1335, 0.7739], ["O", 0.1608, 0.7452, 0.7537], ["O", 0.7341, 0.8027, 0.9039], ["Mg", 0.8105, 0.9206, 0.5674], ["Al", 0.0068, 0.5308, 0.8048], ["Mg", 0.236, 0.4071, 0.6786], ["Mg", 0.5024, 0.1101, 0.8632], ["O", 0.0312, 0.55, 0.4708], ["O", 0.1282, 0.6237, 0.9804], ["O", 0.8751, 0.5934, 0.823], ["O", 0.8812, 0.9297, 0.7376], ["O", 0.6276, 0.2138, 0.7095], ["Al", 0.4256, 0.0576, 0.615], ["O", 0.9388, 0.2237, 0.5209], ["O", 0.5519, 0.5243, 0.9003], ["O", 0.8953, 0.7628, 0.5349], ["Al", 0.7733, 0.4624, 0.6501], ["O", 0.6328, 0.4918, 0.634], ["Mg", 0.3042, 0.3395, 0.4888], ["O", 0.3205, 0.4438, 0.8875], ["Mg", 0.2763, 0.6391, 0.5949], ["O", 0.8824, 0.5644, 0.6295], ["O", 0.4335, 0.2252, 0.507], ["O", 0.2133, 0.2636, 0.536], ["O", 0.2777, 0.0204, 0.5211], ["O", 0.9807, 0.3833, 0.8195], ["Al", 0.048, 0.3539, 0.7209], ["O", 0.3248, 0.8273, 0.6922], ["O", 0.1869, 0.8081, 0.6048], ["Mg", 0.782, 0.1634, 0.8699], ["Mg", 0.4234, 0.4538, 0.9314], ["Mg", 0.8568, 0.3665, 0.5463], ["O", 0.1235, 0.8216, 0.5225], ["O", 0.3545, 0.5826, 0.8082], ["Mg", 0.9543, 0.6037, 0.5187], ["Mg", 0.6114, 0.6807, 0.9106], ["O", 0.0384, 0.9463, 0.8079], ["O", 0.0485, 0.403, 0.6706], ["O", 0.1975, 0.2258, 0.4586], ["Mg", 0.1791, 0.43, 0.552], ["O", 0.439, 0.6517, 0.6169], ["O", 0.6542, 0.0475, 0.8801], ["Mg", 0.9571, 0.8911, 0.5003], ["Mg", 0.3147, 0.8651, 0.6387], ["O", 0.5303, 0.3196, 0.9463], ["Mg", 0.2306, 0.1156, 0.6916], ["Al", 0.9531, 0.1633, 0.5697], ["O", 0.08, 0.5828, 0.5602], ["Mg", 0.1748, 0.3803, 0.9168], ["O", 0.9364, 0.8323, 0.6142]]}, "structure_after_r2scan": {"lattice_angstrom": [[11.361, 0.0, 0.0], [0.0, 11.361, 0.0], [0.0, 0.0, 33.876]], "sites_fractional": [["Ge", 0.9936, 0.9729, 0.4187], ["Ge", 0.255, 0.2496, 0.4127], ["Ge", 0.9809, 0.4846, 0.427], ["Ge", 0.2701, 0.7626, 0.4121], ["Ge", 0.4819, 0.9669, 0.4169], ["Ge", 0.773, 0.2715, 0.4178], ["Ge", 0.4832, 0.4592, 0.4247], ["Ge", 0.767, 0.7678, 0.4226], ["Ge", 0.1216, 0.3834, 0.3795], ["Ge", 0.3783, 0.1157, 0.3755], ["Ge", 0.1269, 0.8695, 0.373], ["Ge", 0.384, 0.6106, 0.3803], ["Ge", 0.6289, 0.3751, 0.3774], ["Ge", 0.8809, 0.1225, 0.3802], ["Ge", 0.6303, 0.8683, 0.377], ["Ge", 0.874, 0.6203, 0.3821], ["Ge", 0.0023, 0.2505, 0.3367], ["Ge", 0.2489, 0.9989, 0.3334], ["Ge", 0.9943, 0.7436, 0.3357], ["Ge", 0.2492, 0.5008, 0.336], ["Ge", 0.5014, 0.2494, 0.3355], ["Ge", 0.7507, 0.0025, 0.3362], ["Ge", 0.5021, 0.7434, 0.3362], ["Ge", 0.7504, 0.504, 0.336], ["Ge", 0.125, 0.125, 0.2934], ["Ge", 0.375, 0.375, 0.2934], ["Ge", 0.125, 0.625, 0.2934], ["Ge", 0.375, 0.875, 0.2934], ["Ge", 0.625, 0.125, 0.2934], ["Ge", 0.875, 0.375, 0.2934], ["Ge", 0.625, 0.625, 0.2934], ["Ge", 0.875, 0.875, 0.2934], ["Ge", 0.0, 0.0, 0.2515], ["Ge", 0.25, 0.25, 0.2515], ["Ge", 0.0, 0.5, 0.2515], ["Ge", 0.25, 0.75, 0.2515], ["Ge", 0.5, 0.0, 0.2515], ["Ge", 0.75, 0.25, 0.2515], ["Ge", 0.5, 0.5, 0.2515], ["Ge", 0.75, 0.75, 0.2515], ["Ge", 0.125, 0.375, 0.2096], ["Ge", 0.375, 0.125, 0.2096], ["Ge", 0.125, 0.875, 0.2096], ["Ge", 0.375, 0.625, 0.2096], ["Ge", 0.625, 0.375, 0.2096], ["Ge", 0.875, 0.125, 0.2096], ["Ge", 0.625, 0.875, 0.2096], ["Ge", 0.875, 0.625, 0.2096], ["Ge", 0.0, 0.25, 0.1677], ["Ge", 0.25, 0.0, 0.1677], ["Ge", 0.0, 0.75, 0.1677], ["Ge", 0.25, 0.5, 0.1677], ["Ge", 0.5, 0.25, 0.1677], ["Ge", 0.75, 0.0, 0.1677], ["Ge", 0.5, 0.75, 0.1677], ["Ge", 0.75, 0.5, 0.1677], ["Ge", 0.125, 0.125, 0.1258], ["Ge", 0.375, 0.375, 0.1258], ["Ge", 0.125, 0.625, 0.1258], ["Ge", 0.375, 0.875, 0.1258], ["Ge", 0.625, 0.125, 0.1258], ["Ge", 0.875, 0.375, 0.1258], ["Ge", 0.625, 0.625, 0.1258], ["Ge", 0.875, 0.875, 0.1258], ["Ge", 0.003, 0.0019, 0.0809], ["Ge", 0.2497, 0.2486, 0.0806], ["Ge", 0.9968, 0.5031, 0.0869], ["Ge", 0.2571, 0.7487, 0.0829], ["Ge", 0.4871, 0.0062, 0.0821], ["Ge", 0.7529, 0.2484, 0.0834], ["Ge", 0.4986, 0.4958, 0.0838], ["Ge", 0.7475, 0.7549, 0.0851], ["Ge", 0.1102, 0.3781, 0.0442], ["Ge", 0.372, 0.1293, 0.032], ["Ge", 0.1409, 0.8795, 0.0403], ["Ge", 0.3791, 0.618, 0.0397], ["Ge", 0.6206, 0.3681, 0.0423], ["Ge", 0.8776, 0.1323, 0.0375], ["Ge", 0.6142, 0.874, 0.045], ["Ge", 0.8809, 0.6338, 0.0459], ["Ge", 0.9594, 0.3028, 0.997], ["Ge", 0.23, 0.0115, 0.9894], ["Ge", 0.0321, 0.731, 0.0043], ["Ge", 0.2219, 0.5106, 0.0037], ["Ge", 0.5354, 0.2302, 0.9916], ["Ge", 0.7283, 0.0089, 0.0059], ["Ge", 0.5342, 0.7199, 0.9995], ["Ge", 0.7495, 0.5074, 0.0097], ["O", 0.5157, 0.4847, 0.4746], ["Mg", 0.829, 0.7058, 0.8679], ["O", 0.4988, 0.7459, 0.867], ["Al", 0.2467, 0.6893, 0.7923], ["O", 0.8938, 0.8592, 0.4368], ["O", 0.0073, 0.2983, 0.9476], ["Mg", 0.9864, 0.0619, 0.851], ["O", 0.735, 0.3398, 0.7849], ["Mg", 0.5167, 0.2655, 0.5536], ["Mg", 0.0255, 0.1376, 0.9238], ["Mg", 0.4476, 0.2785, 0.7109], ["O", 0.3803, 0.364, 0.6652], ["Mg", 0.2487, 0.8586, 0.5563], ["O", 0.3546, 0.8861, 0.4327], ["O", 0.3254, 0.6979, 0.5419], ["O", 0.7541, 0.7342, 0.6788], ["Mg", 0.8875, 0.7367, 0.7265], ["O", 0.974, 0.7749, 0.9585], ["Mg", 0.4557, 0.7948, 0.7218], ["O", 0.4375, 0.4132, 0.5653], ["O", 0.131, 0.9791, 0.7318], ["Al", 0.6754, 0.622, 0.7059], ["Al", 0.754, 0.2074, 0.7], ["O", 0.3906, 0.3271, 0.4343], ["O", 0.3978, 0.1642, 0.583], ["Mg", 0.9527, 0.2382, 0.6484], ["Mg", 0.4072, 0.5504, 0.5212], ["Mg", 0.0189, 0.7594, 0.5722], ["Mg", 0.6364, 0.4577, 0.5168], ["O", 0.847, 0.5863, 0.9203], ["Mg", 0.444, 0.5372, 0.6701], ["Mg", 0.7998, 0.728, 0.9527], ["Mg", 0.7067, 0.1144, 0.6299], ["O", 0.061, 0.223, 0.8747], ["Mg", 0.8673, 0.2261, 0.7881], ["O", 0.4859, 0.7497, 0.9518], ["Al", 0.2575, 0.0306, 0.8991], ["O", 0.0558, 0.9984, 0.4663], ["Mg", 0.4691, 0.5791, 0.8474], ["O", 0.8428, 0.4077, 0.9818], ["Mg", 0.0113, 0.4577, 0.6182], ["O", 0.5662, 0.9231, 0.7116], ["Al", 0.1135, 0.0292, 0.7824], ["O", 0.0543, 0.0538, 0.5672], ["Mg", 0.1755, 0.6436, 0.5041], ["Mg", 0.0731, 0.7869, 0.834], ["O", 0.949, 0.2988, 0.5929], ["O", 0.7857, 0.0628, 0.681], ["Al", 0.3416, 0.9115, 0.8182], ["O", 0.7698, 0.281, 0.6526], ["Mg", 0.4047, 0.8312, 0.9088], ["O", 0.5633, 0.6092, 0.5438], ["O", 0.6376, 0.841, 0.5467], ["Mg", 0.3391, 0.2967, 0.8547], ["O", 0.386, 0.11, 0.7149], ["Mg", 0.0874, 0.1413, 0.5063], ["O", 0.2697, 0.0416, 0.6406], ["O", 0.3995, 0.8972, 0.5926], ["O", 0.1007, 0.6089, 0.8147], ["O", 0.1584, 0.2598, 0.7186], ["O", 0.5252, 0.6417, 0.7084], ["O", 0.7931, 0.5122, 0.5267], ["Mg", 0.8024, 0.4564, 0.7482], ["Mg", 0.7049, 0.6506, 0.8015], ["Mg", 0.599, 0.8848, 0.8445], ["Mg", 0.5972, 0.3543, 0.8948], ["O", 0.1058, 0.0869, 0.9738], ["O", 0.3203, 0.1668, 0.8908], ["O", 0.2658, 0.4235, 0.9645], ["O", 0.6939, 0.7524, 0.4676], ["O", 0.765, 0.3251, 0.8834], ["Mg", 0.5235, 0.185, 0.4637], ["O", 0.2027, 0.7372, 0.4565], ["O", 0.828, 0.0913, 0.821], ["Mg", 0.7721, 0.4251, 0.8348], ["O", 0.2396, 0.5019, 0.7202], ["Al", 0.5222, 0.0607, 0.6953], ["Mg", 0.1139, 0.9986, 0.6187], ["Mg", 0.2001, 0.9008, 0.481], ["O", 0.985, 0.7651, 0.8805], ["Mg", 0.7278, 0.9035, 0.6987], ["O", 0.6913, 0.2168, 0.4579], ["O", 0.3441, 0.8177, 0.7685], ["O", 0.2406, 0.7925, 0.8318], ["Mg", 0.6577, 0.9093, 0.494], ["Mg", 0.5653, 0.3518, 0.7996], ["Mg", 0.7705, 0.1545, 0.5071], ["O", 0.6106, 0.5154, 0.8209], ["O", 0.043, 0.163, 0.7942], ["O", 0.7632, 0.6353, 0.7493], ["Al", 0.2238, 0.8467, 0.7322], ["O", 0.4255, 0.3051, 0.7678], ["O", 0.667, 0.6294, 0.9834], ["O", 0.7739, 0.9069, 0.9708], ["Mg", 0.0143, 0.6337, 0.9178], ["O", 0.1087, 0.9995, 0.8934], ["O", 0.3595, 0.9486, 0.8716], ["Mg", 0.9897, 0.898, 0.916], ["Mg", 0.4853, 0.7743, 0.561], ["O", 0.9851, 0.4732, 0.7499], ["O", 0.2582, 0.0358, 0.7988], ["O", 0.038, 0.0919, 0.661], ["O", 0.8815, 0.0413, 0.9035], ["O", 0.7418, 0.8088, 0.8214], ["Mg", 0.7141, 0.6888, 0.5277], ["O", 0.8871, 0.2482, 0.7265], ["Mg", 0.8411, 0.9318, 0.7956], ["O", 0.9836, 0.6745, 0.6836], ["Mg", 0.2936, 0.4246, 0.7703], ["Al", 0.0783, 0.2786, 0.8277], ["Mg", 0.1967, 0.5081, 0.8506], ["Mg", 0.9543, 0.0148, 0.7034], ["Mg", 0.8961, 0.4177, 0.9139], ["O", 0.8743, 0.373, 0.4394], ["O", 0.5138, 0.2694, 0.8499], ["Mg", 0.7317, 0.952, 0.917], ["O", 0.8077, 0.0778, 0.5866], ["O", 0.725, 0.4742, 0.6993], ["O", 0.8035, 0.9865, 0.5084], ["O", 0.254, 0.4835, 0.507], ["Al", 0.8731, 0.6869, 0.6461], ["O", 0.2076, 0.3538, 0.8174], ["O", 0.0633, 0.4884, 0.8937], ["O", 0.195, 0.4386, 0.6087], ["O", 0.537, 0.067, 0.6423], ["Mg", 0.3442, 0.3404, 0.6085], ["O", 0.6769, 0.2911, 0.5372], ["Al", 0.3169, 0.1401, 0.5377], ["Mg", 0.5125, 0.5427, 0.5938], ["O", 0.6367, 0.1135, 0.9794], ["O", 0.5464, 0.0122, 0.4619], ["Mg", 0.0991, 0.5959, 0.7177], ["O", 0.2987, 0.9546, 0.9459], ["O", 0.4814, 0.9929, 0.8109], ["Mg", 0.3983, 0.1162, 0.7743], ["O", 0.1424, 0.7289, 0.7519], ["O", 0.7202, 0.7842, 0.9054], ["Mg", 0.7956, 0.9021, 0.5669], ["Al", 0.9828, 0.516, 0.8035], ["Mg", 0.2122, 0.3873, 0.6787], ["Mg", 0.4765, 0.0959, 0.8641], ["O", 0.0217, 0.5505, 0.4711], ["O", 0.1227, 0.6179, 0.9815], ["O", 0.8532, 0.5785, 0.8238], ["O", 0.8622, 0.9026, 0.7368], ["O", 0.6042, 0.1919, 0.7105], ["Al", 0.4041, 0.0385, 0.6156], ["O", 0.9251, 0.2156, 0.5217], ["O", 0.5309, 0.5139, 0.9021], ["O", 0.8774, 0.7539, 0.5316], ["Al", 0.7375, 0.4403, 0.6493], ["O", 0.5971, 0.485, 0.6364], ["Mg", 0.2963, 0.3269, 0.4899], ["O", 0.3015, 0.4299, 0.8869], ["Mg", 0.2355, 0.619, 0.5917], ["O", 0.8516, 0.5347, 0.6289], ["O", 0.4245, 0.2124, 0.5074], ["O", 0.2046, 0.2492, 0.5357], ["O", 0.2702, 0.0035, 0.5215], ["O", 0.9543, 0.369, 0.8185], ["Al", 0.0234, 0.3359, 0.7215], ["O", 0.3095, 0.8226, 0.6913], ["O", 0.1683, 0.7965, 0.6043], ["Mg", 0.7569, 0.1458, 0.87], ["Mg", 0.4048, 0.4379, 0.9312], ["Mg", 0.8392, 0.3567, 0.5476], ["O", 0.1055, 0.812, 0.5217], ["O", 0.3321, 0.5662, 0.8079], ["Mg", 0.936, 0.5949, 0.519], ["Mg", 0.5913, 0.6703, 0.9107], ["O", 0.0176, 0.9333, 0.8093], ["O", 0.0275, 0.3833, 0.6713], ["O", 0.1918, 0.2172, 0.4581], ["Mg", 0.1585, 0.4135, 0.5507], ["O", 0.3862, 0.6359, 0.6232], ["O", 0.6274, 0.0291, 0.881], ["Mg", 0.9436, 0.88, 0.4981], ["Mg", 0.3177, 0.8025, 0.636], ["O", 0.5166, 0.3082, 0.9478], ["Mg", 0.2104, 0.105, 0.693], ["Al", 0.9372, 0.1503, 0.5701], ["O", 0.0674, 0.5748, 0.5591], ["Mg", 0.1589, 0.366, 0.9173], ["O", 0.8898, 0.7969, 0.6103]]}, "definitions": "The barrier for holes is the channel's valence edge less the insulator's, and that for electrons is the insulator's conduction edge less the channel's. By our own rule, the glass's valence edge passes over one filled level for every 20 anions, which in oxides usually puts it 0.2 to 0.7 eV under the highest, and with nitrogen can put it further. Its conduction edge passes over up to as many empty levels that are spread over fewer than ten atoms.", "run_times": ["r²SCAN and HSE06 on the channel's crystal in our DFT code (8 atoms): 44 s on 16 vCPUs (Intel Xeon).", "melt, quench and vibrations of the glass with PET-MAD, 6 runs (126 atoms): 2,616 to 4,400 s each on 4 vCPUs (AMD EPYC).", "r²SCAN relaxation of the glass in our DFT code, 6 runs (126 atoms): 61 to 354 s each on 16 vCPUs (AMD EPYC, Intel Xeon).", "levels of the glass in our DFT code, once with HSE06 and twice with dielectric-dependent PBE0, 6 runs (126 atoms): 252 to 393 s each on 16 vCPUs (AMD EPYC, Intel Xeon).", "melt and quench of the insulator on the channel with PET-MAD, 10 runs (272 atoms): 838 to 3,652 s each on 16 vCPUs (AMD EPYC, Intel Xeon).", "r²SCAN relaxation of the stack in our DFT code, 10 runs (272 atoms): 237 to 518 s each on 16 vCPUs (AMD EPYC, Intel Xeon)."]}